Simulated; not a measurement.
{"formula": "As2S3", "space_group": "C2/m", "property": "electric field gradients and quadrupole couplings", "method": {"name": "r²SCAN+rVV10", "program": "dft", "known_error": "In our tests on 74 crystals, 83 quadrupole couplings of various elements lay typically 10% from the measured ones, and within 25% four times in five, though small ones can be far off."}, "notes": ["The gradients are for atoms at rest. Vzz is the tensor's principal value of largest size. A coupling is the size of eQVzz/h, for the isotope's tabulated quadrupole moment Q (Stone, IAEA, INDC(NDS)-0833, 2021). A site's number counts its element's sites in the structure's order."], "caution": "The crystal's structure or ground state is in some doubt; see the notes after the results.", "structure": {"cell": {"a": 13.394, "b": 3.557, "c": 9.2, "beta": 95.42}, "sites": [["As", "4i", 0.1124, 0, 0.4292], ["As", "4i", 0.2965, 0, 0.8665], ["S", "4i", 0.139, 0, 0.9547], ["S", "4i", 0.2621, 0, 0.3308], ["S", "4i", 0.468, 0, 0.7059]], "relaxed_in": "r²SCAN+rVV10", "starting_structure": "a calculated one from the Open Quantum Materials Database"}, "values": {"sites": {"As1": {"Vzz_1e21_V_per_m2": -16.9, "asymmetry": 0.0, "Vzz_axis": "at 45° to its shortest bond (to S)", "isotope": "75As", "quadrupole_coupling_size_MHz": 127, "highest_NQR_line_MHz": 63.7}, "As2": {"Vzz_1e21_V_per_m2": -5.74, "asymmetry": 0.44, "Vzz_axis": "towards a neighbouring S", "isotope": "75As", "quadrupole_coupling_size_MHz": 43.1, "highest_NQR_line_MHz": 22.3}, "S1": {"Vzz_1e21_V_per_m2": 4.87, "asymmetry": 0.12, "isotope": "33S", "quadrupole_coupling_size_MHz": 8.17, "highest_NQR_line_MHz": 4.1}, "S2": {"Vzz_1e21_V_per_m2": 9.86, "asymmetry": 0.48, "isotope": "33S", "quadrupole_coupling_size_MHz": 16.5, "highest_NQR_line_MHz": 8.58}, "S3": {"Vzz_1e21_V_per_m2": -15.0, "asymmetry": 0.65, "isotope": "33S", "quadrupole_coupling_size_MHz": 25.2, "highest_NQR_line_MHz": 13.5}}}, "ground_state": {"method": "r²SCAN+rVV10", "program": "dft", "energy_above_hull_meV_per_atom": 61, "magnetic_order": "none"}, "notes_on_the_results": {"notes": ["By Löwdin's projections, As1's p orbital along the axis of Vzz holds 1.07 electrons, and the two across it 0.82 each on average; As2's p orbital along the axis of Vzz holds 0.88 electrons, and the two across it 0.84 each on average. These counts move charge from anions to cations, so they compare only between sites with like neighbours, and to about 0.03 electron. In our tests such counts followed large changes of a gradient, but not always those of about 10%.", "The remaining notes are on the crystal's structure and ground state.", "The crystal lies 61 meV per atom above another structure of this formula, a measured one (COD 9008211) in space group P2_1/c, whose strongest bonds, judged by their lengths, form layers.", "At its size, the gap in r²SCAN+rVV10 is typically 20 to 40% too narrow, by our tests, and can be under half the real one."]}, "run_times": {"this_property": ["r²SCAN+rVV10 single point with electric field gradients (10 atoms, 180 k-points): 8 s on 16 vCPUs (AMD EPYC).", "r²SCAN+rVV10 single point (10 atoms, 180 k-points): 9 s on 16 vCPUs (AMD EPYC).", "Together these used 4.5 vCPU-minutes."]}}